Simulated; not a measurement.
{"formula": "Ba5Sr3Au2", "space_group": "Ibam", "property": "electric field gradients and quadrupole couplings", "method": {"name": "r²SCAN", "program": "dft", "known_error": "These runs use the DFT code's usual PAW data, as the ground state did."}, "notes": ["The gradients are for atoms at rest. Vzz is the tensor's principal value of largest size. A coupling is the size of eQVzz/h, for the isotope's tabulated quadrupole moment Q (Stone, IAEA, INDC(NDS)-0833, 2021). A site's number counts its element's sites in the structure's order.", "Spin–orbit coupling is left out, which can move the gradients at and beside Au. In our tests it moved some heavy elements' by next to nothing, and Bi's in Bi₂Se₃ by over half.", "The gradients are those of the magnetic state, whose order, uneven filling of the orbitals or slight distortion can give a site a gradient or an asymmetry that the structure's symmetry forbids. Where it makes a site's atoms differ, the largest is given. An NQR line leaves out the hyperfine field of that order, which would split it.", "The remaining notes are on the crystal's structure and ground state.", "r²SCAN can give a metal moments that are too large, or that the real one lacks, and can choose the wrong order."], "caution": "Some of these results are doubtful; see the notes after them.", "structure": {"cell": {"a": 13.033, "b": 18.042, "c": 9.062}, "sites": [["Ba", "4a", 0, 0, 0.25], ["Ba", "8g", 0, 0.2477, 0.25], ["Ba", "8j", 0.2412, 0.3762, 0], ["Sr", "4b", 0.5, 0, 0.25], ["Sr", "8j", 0.2546, 0.1234, 0], ["Au", "8j", 0.0065, 0.624, 0]], "relaxed_in": "r²SCAN", "starting_structure": "a calculated one from the Alexandria database"}, "values": {"sites": {"Ba1": {"Vzz_1e21_V_per_m2": -3.28, "asymmetry": 0.07, "isotope": "137Ba", "quadrupole_coupling_size_MHz": 18.7, "highest_NQR_line_MHz": 9.36}, "Ba2": {"Vzz_1e21_V_per_m2": 2.61, "asymmetry": 0.11, "isotope": "137Ba", "quadrupole_coupling_size_MHz": 14.9, "highest_NQR_line_MHz": 7.46}, "Ba3": {"Vzz_1e21_V_per_m2": -2.54, "asymmetry": 0.8, "isotope": "137Ba", "quadrupole_coupling_size_MHz": 14.5, "highest_NQR_line_MHz": 7.98}, "Sr1": {"Vzz_1e21_V_per_m2": 5.46, "asymmetry": 0.19, "isotope": "87Sr", "quadrupole_coupling_size_MHz": 40.3, "highest_NQR_line_MHz": 6.69}, "Sr2": {"Vzz_1e21_V_per_m2": -3.24, "asymmetry": 0.34, "isotope": "87Sr", "quadrupole_coupling_size_MHz": 23.9, "highest_NQR_line_MHz": 3.95}, "Au": {"Vzz_1e21_V_per_m2": 0.79, "asymmetry": 0.57, "Vzz_axis": "at 46° to its shortest bond (to Sr)", "isotope": "197Au", "quadrupole_coupling_size_MHz": 10.4, "highest_NQR_line_MHz": 5.49}}}, "ground_state": {"method": "r²SCAN", "program": "dft", "energy_above_hull_meV_per_atom": null, "magnetic_order": "ferromagnetic", "kind_of_order_is_decided_in_this_method": false}, "notes_on_the_results": {"notes": ["At Au, a coarser mesh of k-points changes the gradient by 10%.", "The gradient at Au is less sure than the known error says. Those of linear gold(I) were 11 to 38% too small, and those of square-planar gold(III) up to 1.9 mm/s off, most of all where the measured one is near zero.", "At Ba1, Ba2, Ba3, Sr1 and Sr2, a coarser mesh of k-points may change the gradient by up to a quarter, or by 0.04 × 10²¹ V/m² where it is small.", "The remaining notes are on the crystal's structure and ground state.", "The magnetic order is undecided, since no order with opposed spins was tried.", "We don't give the energy above the hull, which is in doubt."]}, "run_times": {"this_property": ["r²SCAN single point with electric field gradients (20 atoms, 192 k-points, spin-polarised): 12 min on 16 vCPUs (Intel Xeon).", "r²SCAN single point with electric field gradients on a coarser k-mesh as a check (20 atoms, 96 k-points, spin-polarised): 7.7 min on 16 vCPUs (Intel Xeon).", "Together these used 5.1 vCPU-hours."]}}